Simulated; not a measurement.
{"formula": "Ag6BrCl5", "space_group": "P3m1", "property": "Bader charges", "method": {"name": "r²SCAN+rVV10, with Bader's analysis of the density", "program": "our DFT code", "known_error": "In our tests on over 100 crystals, our DFT code's and VASP's mean charges of an element differed by 0.01 e in the median, and by about 0.3 e at most, in perchlorates, where our DFT code's match a calculation with all the electrons."}, "notes": ["Sites are numbered by element in the order of the structure's list, and are given only where an element's atoms differ by 0.05 e or more.", "A Bader charge is not an oxidation state: in a salt it's usually smaller, and in an alloy it also counts how the atoms share the space.", "Our own script averages the atoms' charges, and gives any maximum of the density on a bond between two like atoms of a non-metal or metalloid to those atoms.", "The remaining notes are on the crystal's structure and ground state.", "r²SCAN+rVV10 puts Cu's and Ag's filled d levels too high, so such a compound's gap is typically 1 to 2 eV too narrow, and can close."], "caution": "The crystal's structure or ground state is in some doubt; see the notes after the results.", "structure": {"cell": {"a": 4.475, "c": 17.155}, "sites": [["Ag", "1a", 0, 0, 0], ["Ag", "1a", 0, 0, 0.3263], ["Ag", "1a", 0, 0, 0.656], ["Ag", "1b", "1/3", "2/3", 0.1693], ["Ag", "1b", "1/3", "2/3", 0.8092], ["Ag", "1c", "2/3", "1/3", 0.4933], ["Br", "1a", 0, 0, 0.8313], ["Cl", "1a", 0, 0, 0.1657], ["Cl", "1a", 0, 0, 0.4921], ["Cl", "1b", "1/3", "2/3", 0.6477], ["Cl", "1b", "1/3", "2/3", 1.0029], ["Cl", "1c", "2/3", "1/3", 0.3283]], "relaxed_in": "r²SCAN+rVV10", "starting_structure": "a calculated one, made by putting other elements into a structure from the Materials Project or the Crystallography Open Database and relaxing it with the learned potential PET-OMat"}, "values": {"mean_charges_e": {"Ag": 0.58, "Br": -0.47, "Cl": -0.6}, "charges_of_unlike_sites_e": {"Ag1": 0.59, "Ag2": 0.59, "Ag3": 0.58, "Ag4": 0.61, "Ag5": 0.51, "Ag6": 0.6}, "mean_basin_volumes_Å3": {"Ag": 22.1, "Br": 30.6, "Cl": 26.3}}, "ground_state": {"method": "r²SCAN+rVV10", "program": "our DFT code", "energy_above_hull_meV_per_atom": 81, "magnetic_order": "none"}, "notes_on_the_results": {"notes": ["The remaining notes are on the crystal's structure and ground state.", "The crystal's relaxation moved far from the starting structure.", "The crystal's strongest bonds, judged by their lengths, formed layers before its relaxation, and now form a three-dimensional network.", "Another structure of this formula, one from Alexandria in space group C2/m, lies 80 meV per atom below the crystal."]}, "run_times": {"this_property": ["Our DFT code, r²SCAN+rVV10 single point with Bader charges (12 atoms, 225 k-points): 60 s on 4 vCPUs (Intel Xeon)."]}}